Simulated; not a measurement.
{"formula": "YAgTeSe", "space_group": "Cmm2", "property": "band gap", "method": {"name": "HSE06, without phonons or spin–orbit coupling, but for the values that name the coupling", "program": "dft", "known_error": "In our tests on 80 compounds of Cu or Ag, HSE06 missed the measured gap by 0.35 eV on average, and was usually too narrow."}, "notes": ["The change that spin–orbit coupling makes to the gap is from HSE06 made self-consistent with it."], "structure": {"cell": {"a": 9.398, "b": 10.317, "c": 4.388}, "sites": [["Ag", "4c", 0.25, 0.25, 0], ["Y", "2a", 0, 0, 0.1556], ["Y", "2b", 0, 0.5, 0.7437], ["Te", "4e", 0, 0.2069, 0.6622], ["Se", "4d", 0.3002, 0, 0.2307]], "relaxed_in": "r²SCAN+rVV10", "starting_structure": "a calculated one from the Open Quantum Materials Database"}, "values": {"band_gap_eV": 1.35, "gap_type": "direct", "valence_top_at": "Γ", "conduction_bottom_at": "Γ", "least_direct_gap_eV": 1.35, "band_gap_with_spin_orbit_eV": 1.35, "least_direct_gap_with_spin_orbit_eV": 1.35}, "ground_state": {"method": "r²SCAN+rVV10", "program": "dft", "energy_above_hull_meV_per_atom": 48, "band_gap_eV": 0.95, "band_gap_with_spin_orbit_eV": 0.94, "magnetic_order": "none"}, "run_times": {"this_property": ["HSE06 single point with band energies (8 atoms, 90 k-points, bands at 6 k-points): 31 s on 16 vCPUs (AMD EPYC).", "HSE06 single point, 2 runs (8 atoms): 11 s (16 k-points) and 23 s (90 k-points) on 16 vCPUs.", "HSE06+SOC single point (8 atoms, 16 k-points): 61 s on 16 vCPUs (AMD EPYC).", "Together these used 34 vCPU-minutes."]}}